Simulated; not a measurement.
{"formula": "Rb3SrCd2Br9", "space_group": "P-3m1", "property": "effective masses", "method": {"name": "r²SCAN+rVV10 without spin–orbit coupling or phonons, as the bare bands' conductivity masses, averaged over each edge's carriers at 300 K", "program": "The DFT code and BoltzTraP2 26.3.1", "known_error": "In our tests against HSE06 with spin–orbit coupling, r²SCAN's mean masses were 8% off for the electrons of 12 semiconductors and 13% off for the holes of nine, which were mostly too light."}, "notes": ["A carrier's mass is the harmonic mean over directions.", "The distance to the next band is the least at one k-point, among the states within 0.1 eV of the edge.", "Spin–orbit coupling splits a degenerate valence top, and can make the holes' density-of-states mass lighter.", "The remaining notes are on the crystal's structure and ground state.", "The gap of a halide in r²SCAN+rVV10 is typically 25 to 35% too narrow, by our tests."], "structure": {"cell": {"a": 7.864, "c": 9.868}, "sites": [["Rb", "1a", 0, 0, 0], ["Rb", "2d", "1/3", "2/3", 0.3], ["Sr", "1b", 0, 0, 0.5], ["Cd", "2d", "1/3", "2/3", 0.8401], ["Br", "3e", 0.5, 0, 0], ["Br", "6i", 0.1703, 0.8297, 0.6827]], "relaxed_in": "r²SCAN+rVV10", "starting_structure": "a calculated one from the Alexandria database"}, "values": {"electron_mass_mₑ": 0.31, "electron_masses_by_direction_mₑ": {"in the ab plane": 0.28, "along c": 0.4}, "electron_density_of_states_mass_mₑ": 0.3, "effective_density_of_conduction_states_at_300_K_per_cm3": 4.2e+18, "conduction_bottom_at": "Γ", "distance_to_the_next_conduction_band_eV": 2.08, "hole_mass_mₑ": 2.0, "hole_masses_by_direction_mₑ": {"in the ab plane": 1.7, "along c": 3.1}, "hole_density_of_states_mass_mₑ": 7.9, "effective_density_of_valence_states_at_300_K_per_cm3": 5.6e+20, "valence_top_at": "A", "distance_to_the_next_valence_band_eV": 0.0}, "ground_state": {"method": "r²SCAN+rVV10", "program": "dft", "energy_above_hull_meV_per_atom": 68, "magnetic_order": "none"}, "notes_on_the_results": {"notes": ["Three bands meet at the valence top, to within 5 meV."]}, "run_times": {"this_property": ["r²SCAN+rVV10 single point with band energies, 5 runs (15 atoms, 18 k-points): from 13 s (bands at 20 k-points) to 74 s (bands at 320 k-points) on 16 vCPUs (Intel Xeon), summing to 2.9 min.", "BoltzTraP2, band interpolation and Boltzmann transport (15 atoms, 12 bands, 336 irreducible k-points): 5 s on 4 vCPUs (AMD EPYC).", "Together these used 47 vCPU-minutes."]}}